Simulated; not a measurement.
{"formula": "Bi2Se3", "space_group": "R-3m", "property": "refractive index and optical absorption", "method": {"name": "r²SCAN+rVV10 by independent particles, moved to HSE06's gap, without excitons, local fields, phonons or spin–orbit coupling", "program": "dft", "known_error": "In our test on PbTe, whose gap spin–orbit coupling nearly closes, this method falsely made it a solar cell of 28% efficiency."}, "notes": ["Local fields would lower the index and the absorption most for light polarised perpendicular to its layers. In our tests on four layered semiconductors, that index less the one within the layers was 0.2 to 0.6 too high, so a large birefringence may be half the real one, and a small one many times too small or of the wrong sign. If p, d or f levels of Bi form a band edge, spin–orbit coupling mixes them, which can brighten a weak or forbidden transition, though not one that parity forbids.", "The onsets share the error of HSE06's gap. In our tests on 56 compounds of Tl, Pb or Bi, HSE06 without spin–orbit coupling missed the measured gap by 0.5 eV on average, and was usually too wide.", "The remaining notes are on the crystal's structure and ground state.", "Without spin–orbit coupling, the gap in r²SCAN+rVV10 of a compound of Pb, Bi or Po can be far wider than the real one, as it is in PbTe and Bi₂Te₃.", "With spin–orbit coupling a gap in r²SCAN+rVV10 is usually too narrow, so it needn't be nearer the real one than the gap without."], "caution": "Some of these results are doubtful; see the notes after them.", "structure": {"cell": {"a": 4.144, "c": 29.347}, "sites": [["Bi", "6c", 0, 0, 0.3992], ["Se", "3a", 0, 0, 0], ["Se", "6c", 0, 0, 0.2145]], "relaxed_in": "r²SCAN+rVV10", "starting_structure": "a measured one from the Crystallography Open Database"}, "values": {"refractive_index_at_long_wavelengths": 4.06, "electronic_permittivity": 16.5, "refractive_index_at_589_nm": 5.5, "refractive_index_at_589_nm_by_polarisation": {"across c": 5.83, "along c": 4.8}, "birefringence_at_long_wavelengths": 0.2, "birefringence_at_589_nm": 1.03, "abbe_number": null, "onset_of_direct_absorption_at_1_per_μm_eV": 1.26, "onset_above_band_gap_eV": 0.43, "onset_of_direct_absorption_at_10_per_μm_eV": 1.94, "direct_absorption_at_589_nm_per_μm": 23, "efficiency_of_an_ideal_solar_cell_0.5_μm_thick_by_direct_absorption_percent": 20.2}, "measured": ["The measured electronic permittivity is 29, in the basal plane (quoted by Richter et al., Physica Status Solidi B, 1977).", "Measured: electronic permittivity 29 (in the basal plane, 298 K, from oscillator fit, free-carrier term separated, infrared reflectance).", "Measured: electronic permittivity 29 (in the basal plane).", "Measured: electronic permittivity 25.6 (in the basal plane, infrared reflectivity)."], "ground_state": {"method": "r²SCAN+rVV10", "program": "dft", "energy_above_hull_meV_per_atom": 0, "magnetic_order": "none"}, "notes_on_the_results": {"notes": ["Spin–orbit coupling takes much of HSE06's gap, so this spectrum, which lacks it, may be far from the real one.", "Every transition is moved up by 0.21 eV, which makes the least direct gap 0.82 eV, as in HSE06. That is also its band gap.", "The transition across r²SCAN+rVV10's least direct gap, at Γ, is weak: its Kane energy 2|p|²/m is 0.47 eV, as a mean over polarisations (0.00 across c and 1.4 along c). The first transition at that point whose mean Kane energy is 1 eV or more lies 1.11 eV higher.", "Direct absorption that is under 1 per μm, but can still matter in a thick piece, begins at the least direct gap of 0.82 eV.", "The polarisations' onsets lie close together: their spread, from where one reaches 1 per μm to where all do, is 0.07 eV.", "Up to 8 eV, the mean ε₂, smoothed, has peaks of 41 at 3.1 eV and 2.4 at 6.5 eV.", "Light of 589 nm lies above the direct gap, so the index there is the real part of a complex one, which we haven't tested and which can change fast with the wavelength. The mean index rises by 0.5468 from 656 to 486 nm, for an Abbe number of 8.2, which doesn't count, since the crystal absorbs at or near those wavelengths.", "Sunlight (AM1.5G) offers 53.1 mA/cm² above the band gap of 0.82 eV, of which a film 500 nm thick on a mirror, with no reflection at its front, absorbs 41.3. With only the radiative loss of a perfect absorber with that gap, a film's efficiency would be 20.2%.", "Spin–orbit coupling, which is left out, narrows the least direct gap by 0.73 eV, and may move the onsets by as much. A solar cell's efficiency could be far from this one.", "Spin–orbit coupling may invert these bands, which would make this spectrum's edge false."]}, "run_times": {"this_property": ["HSE06 single point with band energies (5 atoms, 121 k-points, bands at 4 k-points): 2.9 min on 16 vCPUs (Intel Xeon).", "r²SCAN+rVV10 single point with independent-particle optics, 2 runs (5 atoms, 338 k-points): 11 s (1 k-point for the optics, 9 empty bands) and 16 min (27 empty bands) on 4 vCPUs (Intel Xeon).", "Together these used 1.9 vCPU-hours."]}}